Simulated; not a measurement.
{"formula": "MgCr2O4", "space_group": "Fd-3m", "property": "phonon spectrum", "method": {"name": "harmonic phonons by finite displacements in r²SCAN+U", "program": "The DFT code for the forces and phonopy 4.13 for the interpolation, with our own scripts for the force constants and sums", "known_error": "In our tests of r²SCAN on magnetic insulators, mostly with a U, the highest optical frequency at Γ, without any longitudinal shift, was typically 1% from the measured one and at worst 35% (17 crystals), and the entropy, which lacks the spins' part, up to 22% too low (4)."}, "notes": ["The force constants are from frozen waves at 4 distinct wavevectors, on a superlattice that is at least 11 Å across.", "Its magnetic state has less symmetry than its space group, as has any distortion that comes with it, which can split modes, and where it makes two kinds of one named point, the softer is listed.", "The LO–TO splitting is from Born charges and ε∞ found by perturbation theory with PBEsol+U, on the crystal as relaxed in PBEsol+U, with a U of 2.8 eV on Cr, so the longitudinal modes and the highest frequency are less sure than the rest.", "The optical frequencies at Γ are without the shift of the longitudinal modes.", "The sums over the modes are given whether or not the crystal survives to each temperature, and leave out anharmonicity, thermal expansion and the spins' part.", "An instability between the calculated wavevectors could be missed, as could a weak one to a uniform strain.", "The Debye temperature is that of a Debye spectrum with the same mean frequency, and can lie far from the usual one, which rests on the sound waves.", "The dispersion's lines are in the reciprocal axes of the conventional cell, and run from Γ up to the wave that doubles the primitive cell. A point with * is interpolated, which is least sure for the lowest branches, and can make a real mode imaginary. At ζ = 0 the longitudinal modes have their shift for that direction. The moments make some equivalent directions unlike. Each line is only one of those, and its indices don't say which.", "The remaining notes are on the crystal's structure and ground state.", "In our tests on oxides, the gap in r²SCAN with a U missed measured ones by 0.5 eV on average, and was about as often too wide as too narrow.", "r²SCAN+U can choose the wrong magnetic order, or give one to a crystal that really has none."], "caution": "The crystal's structure or ground state is in some doubt; see the notes after the results.", "structure": {"origin_choice": 2, "cell": {"a": 8.346}, "sites": [["Mg", "8a", 0.125, 0.125, 0.125], ["Cr", "16d", 0.5, 0.5, 0.5], ["O", "32e", 0.261, 0.261, 0.261]], "relaxed_in": "r²SCAN+U (U = 1 eV on Cr)", "starting_structure": "a measured one from the Crystallography Open Database"}, "values": {"has_imaginary_modes": false, "highest_frequency_cm-1": 716, "optical_frequencies_at_gamma_cm-1": [209, 210, 210, 233, 254, 254, 304, 304, 307, 307, 316, 417, 423, 423, 424, 427, 427, 442, 446, 452, 456, 456, 462, 468, 472, 472, 486, 487, 544, 544, 546, 612, 615, 615, 622, 626, 626, 630, 682], "highest_longitudinal_frequency_at_gamma_cm-1": 716, "frequencies_at_zone_boundary_cm-1": {"L": [116, 116, 173, 176, 193, 230, 250, 259, 276, 276, 292, 301, 333, 347, 348, 394, 399, 422, 429, 434, 435, 449, 451, 458, 460, 461, 471, 473, 500, 501, 547, 553, 554, 578, 605, 605, 609, 611, 634, 636, 701, 702], "X": [152, 156, 162, 178, 246, 250, 250, 271, 272, 272, 298, 308, 322, 322, 360, 360, 386, 387, 429, 436, 448, 448, 456, 456, 460, 460, 476, 481, 482, 482, 580, 580, 580, 585, 592, 593, 609, 619, 645, 645, 669, 669]}, "dispersion_cm-1": {"(ζ, 0, 0)": {"ζ = 0": [0, 0, 0, 209, 210, 210, 236, 254, 254, 304, 304, 307, 307, 316, 420, 423, 423, 427, 427, 427, 442, 446, 452, 455, 455, 462, 472, 472, 486, 487, 544, 544, 546, 564, 612, 615, 615, 626, 626, 630, 682, 712], "ζ = 1/2*": [93, 97, 152, 197, 197, 230, 254, 259, 264, 277, 291, 294, 303, 359, 388, 399, 402, 419, 430, 431, 436, 445, 453, 456, 462, 463, 473, 477, 478, 484, 558, 559, 561, 567, 610, 610, 616, 623, 624, 639, 678, 699], "ζ = 1": [152, 156, 162, 178, 246, 250, 250, 271, 272, 272, 298, 308, 322, 322, 360, 360, 386, 387, 429, 436, 448, 448, 456, 456, 460, 460, 476, 481, 482, 482, 580, 580, 580, 585, 592, 593, 609, 619, 645, 645, 669, 669]}, "(ζ, ζ, 0)": {"ζ = 0": [0, 0, 0, 209, 210, 210, 235, 254, 256, 304, 304, 307, 307, 316, 418, 423, 424, 425, 427, 431, 442, 446, 452, 455, 455, 462, 470, 472, 486, 487, 543, 543, 546, 564, 612, 615, 615, 624, 626, 630, 682, 714], "ζ = 1/2*": [105, 134, 185, 187, 210, 229, 244, 248, 255, 270, 289, 312, 335, 365, 368, 373, 384, 417, 424, 438, 445, 449, 452, 461, 462, 469, 471, 475, 481, 489, 557, 560, 566, 575, 603, 606, 606, 610, 637, 646, 682, 699], "ζ = 1": [154, 155, 163, 170, 246, 246, 250, 262, 264, 275, 299, 302, 321, 322, 374, 385, 388, 389, 430, 433, 447, 450, 456, 458, 459, 459, 476, 478, 481, 481, 578, 580, 581, 587, 588, 591, 608, 614, 645, 651, 666, 669]}, "(ζ, ζ, ζ)": {"ζ = 0": [0, 0, 0, 209, 210, 210, 234, 254, 256, 304, 304, 307, 307, 316, 418, 423, 424, 425, 427, 432, 442, 446, 452, 455, 455, 462, 469, 472, 486, 487, 543, 543, 546, 565, 612, 615, 615, 623, 626, 630, 682, 715], "ζ = 1/4*": [66, 70, 144, 201, 204, 205, 248, 260, 266, 270, 281, 292, 340, 343, 390, 405, 408, 424, 431, 433, 439, 447, 453, 456, 462, 463, 470, 474, 486, 487, 548, 549, 551, 569, 611, 612, 616, 618, 630, 631, 685, 712], "ζ = 1/2": [116, 116, 173, 176, 193, 230, 250, 259, 276, 276, 292, 301, 333, 347, 348, 394, 399, 422, 429, 434, 435, 449, 451, 458, 460, 461, 471, 473, 500, 501, 547, 553, 554, 578, 605, 605, 609, 611, 634, 636, 701, 702]}}, "density_of_states": {"bin_width_cm-1": 40, "percent_of_modes": [0, 0, 2, 3, 5, 5, 9, 6, 5, 6, 8, 18, 5, 3, 8, 11, 4, 3]}, "mean_frequency_cm-1": 423, "mean_frequency_by_element_cm-1": {"Mg": 352, "Cr": 323, "O": 490}, "debye_temperature_of_the_mean_frequency_K": 811, "widest_gap_cm-1": 42, "branch_groups": [{"branches": 30, "range_cm-1": [0, 501], "kinetic_energy_percent": {"O": 46, "Cr": 36, "Mg": 17}}, {"branches": 12, "range_cm-1": [543, 716], "kinetic_energy_percent": {"O": 85}}], "zero_point_energy_meV_per_atom": 78.7, "vibrational_free_energy_meV_per_atom": {"50 K": 79, "100 K": 78, "200 K": 73, "298 K": 63, "600 K": -4, "1000 K": -147}, "vibrational_entropy_J_per_K_mol_atoms": {"50 K": 0.3, "100 K": 1.9, "200 K": 7.5, "298 K": 13.6, "600 K": 28.0, "1000 K": 40.0}, "isochoric_heat_capacity_J_per_K_mol_atoms": {"50 K": 0.9, "100 K": 4.3, "200 K": 12.6, "298 K": 17.6, "600 K": 22.7, "1000 K": 24.1}, "isochoric_specific_heat_at_298_K_J_per_g_K": 0.641, "mean_on_site_force_constant_N_per_m": {"Mg": 201, "Cr": 380, "O": 244}, "rms_displacement_along_one_axis_at_298_K_Å": {"Mg": 0.068, "Cr": 0.057, "O": 0.067}, "rms_displacement_along_one_axis_at_0_K_Å": {"Mg": 0.048, "Cr": 0.035, "O": 0.05}}, "measured": ["Measured: heat capacity 126.8 J/(mol K), or 18.11 J/(K·mol of atoms) (298 K).", "Measured: heat capacity 126.8 J/(mol K) (298 K).", "Measured: highest zone-centre phonon 684 cm⁻¹ (single crystal, Raman).", "Measured: standard entropy 118 J/(mol K) (polycrystal, 298.15 K, low-temperature calorimetry).", "Measured: standard entropy 119 J/(mol K) (cubic).", "Measured: standard entropy 118.3 J/(mol K) (picrochromite, 298 K)."], "ground_state": {"method": "r²SCAN+U", "program": "dft", "energy_above_hull_meV_per_atom": 0, "magnetic_order": "antiferromagnetic"}, "notes_on_the_results": {"notes": ["The zone's boundary is listed only where a wave doubles the cell. The softest mode there has 60% of its kinetic energy on Cr and 34% on O, and moves the atoms mostly across the wavevector.", "The forces are those of its calculated antiferromagnetic order at 0 K.", "The remaining notes are on the crystal's structure and ground state.", "In its magnetic order, a distortion strains the crystal by up to 0.3% and shifts atoms by up to 0.01 Å, which is averaged out in the structure that is given."]}, "run_times": {"this_property": ["r²SCAN+U single point (28 atoms, 64 k-points, spin-polarised): 35 s on 4 vCPUs (AMD EPYC).", "r²SCAN+U single point, 50 runs (spin-polarised): from 18 s (28 atoms, 64 k-points) to 50 s (56 atoms, 32 k-points) on 16 vCPUs (AMD EPYC), summing to 31 min.", "PBEsol+U single point (28 atoms, 36 k-points, spin-polarised): 15 s on 4 vCPUs (Intel Xeon 6975P-C).", "PBEsol+U single point (28 atoms, 150 k-points, spin-polarised): 3 s on one H100 GPU.", "PBEsol+U relaxation (28 atoms, 36 k-points, spin-polarised, 5 steps): 27 s on 4 vCPUs (Intel Xeon 6975P-C).", "PBEsol+U single point with band energies, 3 runs (28 atoms, 150 k-points, spin-polarised): from 42 s (bands at 34 k-points) to 3.3 min (bands at 65 k-points) on 4 vCPUs, summing to 5.0 min.", "PBEsol+U DFPT permittivity and Born charges with their ground state (28 atoms, 64 k-points, spin-polarised): 11 min on 16 vCPUs (Intel Xeon).", "phonopy, phonon spectrum and thermal properties from given force constants (14 atoms): 5 s on 4 vCPUs (AMD EPYC).", "phonopy, phonon density of states from given force constants (14 atoms): 4 s on 4 vCPUs (AMD EPYC).", "phonopy, phonon dispersion from given force constants (14 atoms): 2 s on 4 vCPUs (AMD EPYC).", "Together these used 12 vCPU-hours and 3 s of an H100."]}}